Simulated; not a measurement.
{"formula": "LaCu6Zn6", "space_group": "Immm", "property": "orbital make-up of the electronic states", "method": {"name": "r²SCAN, with Löwdin's projections of the states", "program": "our DFT code", "known_error": "In our tests on 61 crystals, our DFT code and VASP agreed within 0.05 eV on a centre and 1 point on a share nine times in ten, but another choice of orbitals often changes a share by 10 to 60% of itself, and typically moves a centre by 0.1 eV, or by 0.3 for an early metal's d and 0.7 for a metal's p."}, "notes": ["Our DFT code projects the states on free atoms' orbitals, made orthogonal by Löwdin's method, and our own script averages over energy, so counts and shares are approximate.", "A shell's centre is the mean energy of the middle 80% of its filled states, over all its element's atoms, and its marks are the means around their 10% and 90% points. Its count includes its share of the bonds, so a formally empty shell has one too.", "In our tests against measurement (in arXiv:1505.05245 and arXiv:2007.11150), r²SCAN put the d states of Zn and Cd 1.6 to 3.2 eV too high.", "Energies are from the Fermi level, and states are counted down to −12 eV, or −17 for La 5d and Zn 3d. A shell may have gaps between its marks, so its centre is a mean and needn't be a level. Weight in a distant band can pull a mark far out, and the centre too.", "Densities of states are of both spins, and are converged to about 5%, except beside narrow peaks and in dips. Those at the Fermi level are averaged over about 0.1 eV, so beside a steep edge they take in its tail.", "The d shell of La is wide enough to take in part of the neighbours' states, so its weight in the filled states and at the Fermi level can be too high.", "The f shell of La is empty in the free atom, so its count is mixed in from other states, and its weight in the filled states and at the Fermi level depends much on the projection."], "caution": "Some of these results are doubtful; see the notes after them.", "structure": {"cell": {"a": 4.859, "b": 8.725, "c": 8.877}, "sites": [["La", "2a", 0, 0, 0], ["Cu", "4h", 0, 0.2669, 0.5], ["Cu", "8k", 0.25, 0.25, 0.25], ["Zn", "4g", 0, 0.3513, 0], ["Zn", "4i", 0, 0, 0.3542], ["Zn", "4j", 0.5, 0, 0.2206]], "relaxed_in": "r²SCAN", "starting_structure": "a calculated one from the Alexandria database"}, "values": {"filled_shells": {"La 5d": {"electrons_per_atom": 3.0, "centre_eV": -2.38, "lower_mark_eV": -6.3, "upper_mark_eV": -0.2}, "La 4f": {"electrons_per_atom": 0.2, "centre_eV": -2.23, "lower_mark_eV": -5.6, "upper_mark_eV": -0.3}, "Cu 3d": {"electrons_per_atom": 9.8, "centre_eV": -3.19, "lower_mark_eV": -4.3, "upper_mark_eV": -2.2}, "Zn 3d": {"electrons_per_atom": 10.0, "centre_eV": -7.53, "lower_mark_eV": -8.0, "upper_mark_eV": -7.1}}, "states_at_the_fermi_level_per_eV_per_atom": 0.42, "mean_states_per_eV_per_atom_in_ranges_from_the_fermi_level": {"−1.5 to 0 eV": 0.38, "−0.3 to 0 eV": 0.45, "0 to 0.3 eV": 0.49, "0 to 1.5 eV": 0.31}, "shares_at_the_fermi_level_percent": {"La 5d": 29, "Cu 3d": 12, "La 4f": 1, "Zn 3d": 1, "the rest": 56}, "states_at_the_fermi_level_per_eV_per_atom_of_its_element": {"La 5d": 1.58, "La 4f": 0.075, "Cu 3d": 0.11, "Zn 3d": 0.009}}, "ground_state": {"method": "r²SCAN", "program": "our DFT code", "energy_above_hull_meV_per_atom": 52, "magnetic_order": "none"}, "notes_on_the_results": {"notes": ["Within 1.5 eV of the Fermi level the density of states, per eV and atom and averaged over about 0.1 eV, is highest (0.53) at −0.40 eV. Within 1.5 eV of the Fermi level it is lowest (0.23) at +0.90 eV.", "The rest of the states lies in shells that aren't named, such as most elements' outer s, or in no orbital, as between the atoms. At the Fermi level it is so large that the named shells are a poor description. Most metals' empty p shells aren't projected on, so their neighbours' counts and shares take in part of that weight."]}, "run_times": {"this_property": ["Our DFT code, r²SCAN single point with density of states (13 atoms, 8×8×8 k-mesh, 16×16×16 k-mesh for the density of states): 86 s on 16 vCPUs (AMD EPYC)."]}}